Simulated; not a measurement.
{"formula": "Ba2InSbO6", "space_group": "Fm-3m", "property": "point defect", "of": {"defect": "La on Ba's site"}, "method": {"name": "r²SCAN supercell at one k-point, searched from several starting structures in PBEsol, relaxed in VASP, given its energies by single points in our DFT code, corrected for its size, and set against HSE06's band edges", "program": "VASP 6.6.1 for the supercells' structures, with our DFT code for their energies, our DFT code for the band edges and the permittivity, and pydefect 0.10.1 for the correction", "known_error": "Twenty donors' levels were 0.15 eV from measured ones on average, but the seven deeper than 0.1 eV were 0.4 off and the worst 1.4; formation energies were 0.5 eV off for Schottky and Frenkel pairs, nearly all in halides, and a like calculation of neutral oxygen vacancies was 0.8 eV off. All those tests but the oxygen vacancies' had VASP's energies for the supercells, and not our DFT code's. The cells weren't relaxed again in our DFT code, which would usually change the energies only slightly."}, "notes": ["Charges from +1 to −1 were calculated, in a supercell of 60 atoms whose images lie 10.2 Å apart. There, at one mean-value k-point, away from Γ, VASP relaxed nine defect structures with PBEsol, and then, with r²SCAN, the best at each charge that the defect held. A relaxation stops, often at its first step in the second functional, once it is predicted to gain under 4 meV more in the first or 8 meV in the second, and that gain is counted. One that runs out of steps may have up to 50 meV left. The size correction (after Kumagai and Oba) uses a static permittivity of 18.2.", "The remaining notes are on the crystal's structure and ground state.", "The gap of an oxide of Zn, Cd, In or tetravalent Sn in r²SCAN is often half the real one."], "caution": "Some of these results are doubtful; see the notes after them.", "values": {"host_band_gap_eV": 2.62, "stable_charges": [1, 0], "further_charges_may_be_stable": true, "transition_levels": [{"charges": "+1/0", "above_valence_band_eV": 2.61, "below_conduction_band_eV": 0.01, "kind": "shallow donor"}], "formation_energy_with_fermi_level_at_valence_band_top_eV": {"+1": -2.49, "0": 0.12}, "formation_energy_with_fermi_level_in_mid_gap_eV": -1.18, "growth_for_these_energies": {"favours_the_defect": "most", "chemical_potentials_from_elements_at_0_K_eV": {"La": -5.29, "Ba": -3.65}, "in_equilibrium_with": ["elemental Sb", "solid LaInO₃ from the Materials Project", "solid La₃SbO₇ from the Materials Project", "solid La₂InSbO₇ (structure by analogy)"]}}, "structure": {"cell": {"a": 8.291}, "sites": [["Ba", "8c", 0.25, 0.25, 0.25], ["In", "4a", 0, 0, 0], ["Sb", "4b", 0.5, 0.5, 0.5], ["O", "24e", 0.26, 0, 0]], "relaxed_in": "r²SCAN", "starting_structure": "a calculated one from the Materials Cloud three-dimensional crystals database, as copied in the data set Massive Atomic Diversity"}, "ground_state": {"method": "r²SCAN", "program": "our DFT code", "energy_above_hull_meV_per_atom": 0, "magnetic_order": "none"}, "notes_on_the_results": {"notes": ["Aligned by the mean electrostatic potential, HSE06's valence-band top lies 0.83 eV below r²SCAN's, and its conduction-band bottom 0.21 eV above r²SCAN's, whose gap is 1.57 eV with the supercell's settings. These values leave out spin–orbit coupling, which hardly changes the ground state's gap. Unless it is said below, a deep level stays put while those edges move, so its depth changes by that edge's shift.", "The formation energies and levels are from single points in our DFT code with r²SCAN, at the same k-point, on the structures that VASP relaxed: the perfect cell's and the defect's at a charge of +1. The elements' energies are our DFT code's too, as the chemical potentials are. The structures, the spins, the orbitals that decide which states count and the band masses are VASP's. So are r²SCAN's own gap and band edges above.", "The level (+1/0) is shallow: no deeper state of its electron was found by a search that began in PBEsol, and a hydrogen-like model with a calculated band mass of 0.21 free-electron masses binds it by under 0.01 eV.", "At a charge of +1, it has 12 O at 2.76 to 2.89 Å, where Ba had 12 O at 2.93 Å.", "Where La has a partly filled d or f shell, its levels are less sure, since r²SCAN misplaces such a shell. At a charge of −1 the extra electrons spread widely from each of the search's usual starting structures that settled in PBEsol, whose conduction band lies too low. So three distorted starting structures were relaxed again at a k-point where that band lies 1.40 eV higher. None gave a settled structure with those electrons localised in the gap. A DX centre isn't ruled out.", "O₂ is taken as no richer than at 1000 K and 1 bar, and all else is at 0 K. With the Fermi level less than 2.49 eV above the valence-band top its energy is below zero, so it would form until it had pushed the Fermi level back.", "Only the nearest neighbours are listed, so longer bonds may be left out. HSE06 often makes so wide a gap too narrow, by a few tenths of an eV or, in the widest, by over 2 eV, so levels may lie further from one edge or both than is given, and one just inside the true gap may be missed. The edges' error also passes into the formation energies of charged states, and of those with a shallow or localised carrier."]}, "run_times": {"this_property": ["Our DFT code, HSE06 single point (10 atoms, 4×4×4 k-mesh): 19 s on 16 vCPUs (AMD EPYC).", "Our DFT code, r²SCAN single point with band energies (10 atoms, 5×5×5 k-mesh, bands at 4 k-points): 6 s on 4 vCPUs (AMD EPYC).", "Our DFT code, r²SCAN DFPT Γ-point phonons, permittivity and Born charges with their ground state (10 atoms, 5×5×5 k-mesh, further k-points of its own for the field's response): 25 s on 16 vCPUs (AMD EPYC).", "pydefect, finite-size charge corrections, 8 runs: 2 s each on 4 vCPUs (AMD EPYC), summing to 16 s.", "Our DFT code, r²SCAN single point, 2 runs (60 atoms, 1 k-point): 11 s and 31 s (charged cell) on 4 vCPUs (Intel Xeon).", "Its runs, timed or not, include those on the perfect crystal, and any on an element, but not those behind its hull of competing phases."]}}